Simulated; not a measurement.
{"formula": "Bi2FeTiO6", "space_group": "P2_1/c", "property": "relaxed structure and formation energy", "method": {"name": "r²SCAN+U (U = 2.5 eV on Fe and 1.4 eV on Ti)", "program": "dft", "known_error": "On oxides and halides with a U in our tests, it missed measured formation enthalpies by 0.03 eV per atom and volumes by 1% on average. Its competing phases and elements may have used any of our builds. Put on one zero, their energies agreed within 0.13 meV per atom in nine of ten, but about one magnetic run in fifty ended in another state."}, "notes": ["A learned potential took the relaxation's first steps, and DFT finished it. No distortion of lower symmetry was looked for, except any that an order of spins or orbitals brings, so the crystal may be unstable against one.", "The values with spin–orbit coupling rest on a further run, with no atom moved and the spins started along c. All the others leave it out. In our tests on four compounds of Pb, formation energies lay 0.12 eV per atom below measured enthalpies on average without the coupling, and 0.03 below with it.", "The hull is built from a list of measured and predicted phases of these elements, in the same method. Most of those were relaxed by a learned potential and then loosely by DFT, which in a few left the potential's cell as it was.", "The energies of the metals with a U, and of O₂, F₂ and Cl₂, each have a shift that is fitted to measured formation enthalpies.", "A label such as O1 counts that element's sites, in the structure's order.", "The formation energy is relative to rhombohedral Bi, Fe's fitted energy, Ti's fitted energy and O₂'s fitted energy.", "Its gap is called direct or indirect in the zone of the magnetic cell, which is twice as large as the crystal's primitive cell and folds its bands.", "In our tests on oxides, the gap in r²SCAN with a U missed measured ones by 0.5 eV on average, and was about as often too wide as too narrow.", "With spin–orbit coupling a gap in r²SCAN+U is usually too narrow, so it needn't be nearer the real one than the gap without.", "r²SCAN+U can choose the wrong magnetic order, or give one to a crystal that really has none."], "caution": "Some of these results are doubtful; see the notes after them.", "values": {"formation_energy_eV_per_atom": -1.961, "energy_above_hull_meV_per_atom": 49, "band_gap_eV": 1.88, "gap_is_direct": true, "least_direct_gap_eV": 1.88, "density_g_per_cm3": 8.31, "volume_Å3_per_atom": 12.34, "magnetic_order": "antiferromagnetic", "kind_of_order_is_decided_in_this_method": true, "net_moment_μB_per_formula_unit": 0.0, "formation_energy_with_spin_orbit_eV_per_atom": -1.861, "band_gap_with_spin_orbit_eV": 1.56, "dimensions_of_bonding": 3, "is_polar": false, "nearest_neighbours_Å": {"Ti–O": 1.98, "Fe–O": 2.06, "Bi–O": 2.26}, "neighbours": {"Bi": "8 O at 2.26 to 2.74 Å", "Fe": "6 O (2 at 2.06, 2 at 2.21 and 2 at 2.22 Å) [FeO₆ octahedron, angles 85 to 95°]", "Ti": "6 O (4 at 1.98 and 2 at 1.99 Å) [TiO₆ octahedron]", "O1": "1 Ti at 1.98 Å, 1 Fe at 2.22 Å and 3 Bi (1 at 2.30, 1 at 2.63 and 1 at 2.74 Å)", "O2": "1 Ti at 1.98 Å, 1 Fe at 2.21 Å and 3 Bi (1 at 2.32, 1 at 2.72 and 1 at 2.73 Å)", "O3": "1 Ti at 1.99 Å, 1 Fe at 2.06 Å and 2 Bi at 2.26 and 2.52 Å"}, "shortest_distances_of_other_pairs_Å": {"Bi–Fe": 3.26, "Bi–Ti": 3.27, "Fe–Ti": 3.86, "Bi–Bi": 3.89}, "lowest_mixture_of_other_formulas": [{"formula": "Bi4Ti3O12", "space_group": "Aea2", "share_of_atoms": 0.614, "formation_energy_eV_per_atom": -2.321, "structure_is_from": "the Materials Project"}, {"formula": "Fe2O3", "space_group": "R-3c", "share_of_atoms": 0.25, "formation_energy_eV_per_atom": -1.703, "structure_is_from": "the Materials Project"}, {"formula": "Bi12TiO20", "space_group": "I23", "share_of_atoms": 0.103, "formation_energy_eV_per_atom": -1.561, "structure_is_from": "the Materials Project"}, {"formula": "Bi", "share_of_atoms": 0.033}], "energy_above_that_mixture_meV_per_atom": 49}, "structure": {"cell": {"a": 5.467, "b": 5.851, "c": 9.366, "beta": 124.51}, "sites": [["Bi", "4e", 0.2382, 0.05, 0.7492], ["Fe", "2a", 0, 0, 0], ["Ti", "2d", 0.5, 0, 0.5], ["O", "4e", 0.1523, 0.1741, 0.4541], ["O", "4e", 0.2782, 0.7103, 0.4481], ["O", "4e", 0.361, 0.0338, 0.2535]], "relaxed_in": "r²SCAN+U (U = 2.5 eV on Fe and 1.4 eV on Ti)", "before_relaxation": {"source": "a calculated one from the Alexandria database", "space_group": "P2_1/c", "cell": {"a": 5.52, "b": 5.869, "c": 9.472, "beta": 124.53}, "sites": [["Bi", "4e", 0.2379, 0.0552, 0.7499], ["Fe", "2a", 0, 0, 0], ["Ti", "2d", 0.5, 0, 0.5], ["O", "4e", 0.1534, 0.1767, 0.4516], ["O", "4e", 0.2765, 0.7087, 0.4479], ["O", "4e", 0.363, 0.0347, 0.2549]]}}, "notes_on_the_results": {"notes": ["Through its 8 O, Bi shares faces with 1 Fe and 1 Ti, edges with 4 Bi, 2 Fe and 2 Ti, and corners with 6 Bi, 1 Fe and 1 Ti. Through its 6 O, Fe shares faces with 2 Bi, edges with 4 Bi, and corners with 2 Bi and 6 Ti. Through its 6 O, Ti shares faces with 2 Bi, edges with 4 Bi, and corners with 2 Bi and 6 Fe.", "Another structure of this formula, one from the Materials Project in space group P1, lies 10 meV per atom below the crystal. That structure has a formation energy of −1.971 eV per atom and 12.9 Å³ per atom, and is listed with 10 atoms in its primitive cell. On its own mesh of k-points, that structure's gap is 1.9 eV in r²SCAN+U (a full calculation may find another magnetic order, and a gap that differs by about 1 eV).", "Occupations of the d shells' natural orbitals, out of 1 for each spin, with U = 2.5 eV on Fe and 1.4 eV on Ti: Fe, majority 1.00 × 2, 0.99 × 3 and minority 0.97, 0.13, 0.08, 0.04, 0.03; Ti, 0.30, 0.29, 0.17, 0.16 × 2 in both spins.", "The electrons with a U may settle in several states, and this is the lowest that a search found in this cell.", "Its band edges weren't searched for again with spin–orbit coupling, so its gap with that may be too wide."]}, "run_times": {"relaxation_and_ground_state": ["The learned potential PET-OMat, first guess at the structure, which DFT may not use (20 atoms): 7 s on 4 vCPUs (Intel Xeon).", "r²SCAN+U single point, 9 runs (20 atoms): from 19 s (24 k-points, light settings) to 67 s (36 k-points, spin-polarised) on 4 vCPUs (Intel Xeon), summing to 6.6 min.", "r²SCAN+U single point, 11 runs (spin-polarised): from 8 s (40 atoms, 12 k-points, light settings) to 59 s (40 atoms, 96 k-points) on 16 vCPUs, summing to 4.1 min.", "r²SCAN+U search for the lowest filling of the orbitals (20 atoms, 12 k-points, spin-polarised, light settings): 1.9 min on 4 vCPUs (Intel Xeon).", "r²SCAN+U search for the lowest filling of the orbitals (40 atoms, 9 k-points, spin-polarised, light settings): 24 s on 16 vCPUs (AMD EPYC).", "r²SCAN+U relaxation (20 atoms, 36 k-points, spin-polarised, 7 steps): 40 s on 16 vCPUs (Intel Xeon).", "r²SCAN+U single point with band energies, 3 runs (40 atoms, spin-polarised): from 35 s (12 k-points, bands at 13 k-points) to 6.9 min (96 k-points, bands at 106 k-points) on 16 vCPUs, summing to 8.4 min.", "r²SCAN+U+SOC single point with band energies (40 atoms, 12 k-points, bands at 13 k-points): 83 s on 16 vCPUs (AMD EPYC).", "Together these used 4.6 vCPU-hours."]}}